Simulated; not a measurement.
{"formula": "ScZrCu2", "space_group": "P4/mmm", "property": "relaxed structure and formation energy", "method": {"name": "r²SCAN", "program": "dft", "known_error": "On alloys and other crystals with few anions or none in our tests, it missed measured formation enthalpies by 0.05 eV per atom and volumes by 1.5% on average. Its competing phases and elements may have used any of our builds. Put on one zero, their energies agreed within 0.13 meV per atom in nine of ten, but about one magnetic run in fifty ended in another state."}, "notes": ["A learned potential took the relaxation's first steps, and DFT finished it. No distortion of lower symmetry was looked for, except any that an order of spins or orbitals brings, so the crystal may be unstable against one.", "The hull is built from a list of measured and predicted phases of these elements, in the same method. Most of those were relaxed by a learned potential and then loosely by DFT, which in a few left the potential's cell as it was.", "In our tests the cohesive energies of 22 transition metals missed by 0.4 eV per atom on average, and a compound carries its elements' errors in proportion.", "The states at the Fermi level are averaged over about 0.1 eV.", "The formation energy is relative to hcp Sc (ferromagnetic in r²SCAN, unlike the real metal; the moments lower that metal by about 40 meV per Sc atom), ω-Zr (lower in r²SCAN than its usual form) and fcc Cu.", "Our list of phases has no other structure of this formula, so none was compared.", "r²SCAN can give a metal moments that are too large, or that the real one lacks, and can choose the wrong order."], "structure": {"cell": {"a": 3.237, "c": 6.54}, "sites": [["Sc", "1a", 0, 0, 0], ["Zr", "1b", 0, 0, 0.5], ["Cu", "2h", 0.5, 0.5, 0.2461]], "relaxed_in": "r²SCAN", "before_relaxation": {"source": "a calculated one from the Alexandria database", "space_group": "Pmmm", "cell": {"a": 3.162, "b": 3.269, "c": 6.736}, "sites": [["Sc", "1a", 0, 0, 0], ["Zr", "1c", 0, 0, 0.5], ["Cu", "2t", 0.5, 0.5, 0.2423]]}}, "values": {"formation_energy_eV_per_atom": -0.181, "energy_above_hull_meV_per_atom": 36, "cohesive_energy_eV_per_atom": 4.56, "band_gap_eV": 0.0, "states_at_fermi_level_per_eV_per_atom": 0.67, "unenhanced_sommerfeld_coefficient_mJ_per_K2_per_mol_of_atoms": 1.58, "density_g_per_cm3": 6.38, "volume_Å3_per_atom": 17.14, "magnetic_order": "antiferromagnetic", "kind_of_order_is_decided_in_this_method": true, "net_moment_μB_per_formula_unit": 0.0, "dimensions_of_bonding": 3, "is_polar": false, "nearest_neighbours_Å": {"Sc–Cu": 2.8, "Zr–Cu": 2.83}, "neighbours": {"Sc": "8 Cu at 2.80 Å, 4 Sc at 3.24 Å and 2 Zr at 3.27 Å", "Zr": "8 Cu at 2.83 Å, 4 Zr at 3.24 Å and 2 Sc at 3.27 Å", "Cu": "4 Sc at 2.80 Å, 4 Zr at 2.83 Å and 6 Cu (1 at 3.22, 4 at 3.24 and 1 at 3.32 Å)"}, "lowest_mixture_of_other_formulas": [{"formula": "ScCu", "space_group": "Pm-3m", "share_of_atoms": 0.5, "formation_energy_eV_per_atom": -0.27, "structure_is_from": "the Materials Project"}, {"formula": "Zr7Cu10", "space_group": "Cmce", "share_of_atoms": 0.327, "formation_energy_eV_per_atom": -0.183, "structure_is_from": "the Materials Project"}, {"formula": "Zr2Cu", "space_group": "I4/mmm", "share_of_atoms": 0.173, "formation_energy_eV_per_atom": -0.128, "structure_is_from": "the Materials Project"}], "energy_above_that_mixture_meV_per_atom": 36}, "notes_on_the_results": {"notes": ["The crystal's relaxation began in space group Pmmm with 4 atoms in the primitive cell, and ended within 0.03 Å of the higher symmetry of space group P4/mmm."]}, "run_times": {"relaxation_and_ground_state": ["The learned potential PET-MAD, first guess at the structure, which DFT may not use (4 atoms): 11 s on 4 vCPUs (AMD EPYC).", "r²SCAN single point, 7 runs: from 5 s (4 atoms, 486 k-points, light settings) to 24 s (8 atoms, 256 k-points, spin-polarised, light settings) on 4 vCPUs (AMD EPYC), summing to 86 s.", "r²SCAN single point, 2 runs (spin-polarised): 16 s (16 atoms, 128 k-points, light settings) and 19 s (8 atoms, 1,536 k-points) on 16 vCPUs (AMD EPYC).", "r²SCAN relaxation, 4 runs (spin-polarised): from 10 s (4 atoms, 512 k-points, 6 steps) to 53 s (8 atoms, 1,536 k-points, 4 steps) on 16 vCPUs (AMD EPYC), summing to 1.8 min.", "r²SCAN relaxation (4 atoms, 512 k-points, 6 steps): 13 s on 4 vCPUs (AMD EPYC).", "r²SCAN single point, 2 runs (8 atoms, spin-polarised, light settings): 18 s (243 k-points) and 25 s (256 k-points) on 4 vCPUs (AMD EPYC).", "r²SCAN single point with band energies (8 atoms, 1,536 k-points, bands at 175 k-points, spin-polarised): 28 s on 16 vCPUs (AMD EPYC).", "Together these used 55 vCPU-minutes."]}}